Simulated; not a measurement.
{"formula": "CsAgCo2Cl6", "space_group": "C2/c", "property": "relaxed structure and formation energy", "method": {"name": "r²SCAN+U+rVV10 (U = 2.3 eV on Co)", "program": "dft", "known_error": "On oxides and halides with a U in our tests, it missed measured formation enthalpies by 0.03 eV per atom and volumes by 2% on average. Its competing phases and elements may have used any of our builds. Put on one zero, their energies agreed within 0.13 meV per atom in nine of ten, but about one magnetic run in fifty ended in another state."}, "notes": ["A learned potential took the relaxation's first steps, and DFT finished it. No distortion of lower symmetry was looked for, except any that an order of spins or orbitals brings, so the crystal may be unstable against one.", "The hull is built from a list of measured and predicted phases of these elements, in the same method. Most of those were relaxed by a learned potential and then loosely by DFT, which in a few left the potential's cell as it was.", "The energies of the metals with a U, and of O₂, F₂ and Cl₂, each have a shift that is fitted to measured formation enthalpies.", "A label such as Cl1 counts that element's sites, in the structure's order.", "The formation energy is relative to bcc Cs, fcc Ag, Co's fitted energy and Cl₂'s fitted energy.", "Our list of phases has no other structure of this formula, so none was compared.", "In our tests on five chlorides and bromides, the gap in r²SCAN with a U was up to 1.5 eV too narrow.", "r²SCAN+U+rVV10 can choose the wrong magnetic order, or give one to a crystal that really has none."], "caution": "Some of these results are doubtful; see the notes after them.", "structure": {"cell": {"a": 13.207, "b": 12.16, "c": 7.046, "beta": 106.33}, "sites": [["Cs", "4e", 0, 0.2029, 0.25], ["Ag", "4e", 0, 0.6097, 0.25], ["Co", "8f", 0.215, 0.0893, 0.7858], ["Cl", "8f", 0.1102, 0.4343, 0.1292], ["Cl", "8f", 0.1354, 0.0233, 0.0168], ["Cl", "8f", 0.1649, 0.2649, 0.7141]], "relaxed_in": "r²SCAN+U+rVV10 (U = 2.3 eV on Co)", "before_relaxation": {"source": "a calculated one from the Alexandria database", "space_group": "C2/c", "cell": {"a": 13.409, "b": 12.555, "c": 7.181, "beta": 106.7}, "sites": [["Cs", "4e", 0, 0.1994, 0.25], ["Ag", "4e", 0, 0.6038, 0.25], ["Co", "8f", 0.215, 0.0848, 0.7926], ["Cl", "8f", 0.1114, 0.4302, 0.1173], ["Cl", "8f", 0.1451, 0.0252, 0.0319], ["Cl", "8f", 0.1566, 0.2498, 0.7168]]}}, "values": {"formation_energy_eV_per_atom": -1.189, "energy_above_hull_meV_per_atom": 60, "band_gap_eV": 2.46, "gap_is_direct": false, "least_direct_gap_eV": 2.51, "density_g_per_cm3": 3.49, "volume_Å3_per_atom": 27.15, "magnetic_order": "antiferromagnetic", "kind_of_order_is_decided_in_this_method": true, "net_moment_μB_per_formula_unit": 0.0, "dimensions_of_bonding": 3, "is_polar": false, "nearest_neighbours_Å": {"Co–Cl": 2.24, "Ag–Cl": 2.71, "Cs–Cl": 3.38}, "neighbours": {"Cs": "8 Cl at 3.38 to 3.52 Å", "Ag": "6 Cl (2 at 2.71, 2 at 2.73 and 2 at 2.84 Å) [AgCl₆ octahedron, angles 75 to 112°]", "Co": "4 Cl at 2.24 to 2.33 Å [CoCl₄ tetrahedron, angles 100 to 114°]", "Cl1": "1 Co at 2.24 Å, 2 Ag at 2.71 and 2.84 Å and 1 Cs at 3.38 Å", "Cl2": "2 Co at 2.31 and 2.33 Å (126° apart) and 2 Cs at 3.51 and 3.52 Å", "Cl3": "1 Co at 2.25 Å, 1 Ag at 2.73 Å (Co–Cl–Ag 135°) and 1 Cs at 3.46 Å"}, "lowest_mixture_of_other_formulas": [{"formula": "CsCoCl3", "space_group": "P6_3/mmc", "share_of_atoms": 0.5, "formation_energy_eV_per_atom": -1.615, "structure_is_from": "the Materials Project"}, {"formula": "CoCl2", "space_group": "R-3m", "share_of_atoms": 0.3, "formation_energy_eV_per_atom": -1.06, "structure_is_from": "the Materials Project"}, {"formula": "AgCl", "space_group": "Fm-3m", "share_of_atoms": 0.2, "formation_energy_eV_per_atom": -0.617, "structure_is_from": "the Materials Project"}], "energy_above_that_mixture_meV_per_atom": 60}, "notes_on_the_results": {"notes": ["Through its 6 Cl, Ag shares edges with 2 Ag, and corners with 6 Co. Through its 4 Cl, Co shares corners with 3 Ag and 2 Co (Co–Cl–Co 126°). That count leaves out Cs.", "Occupations of the d shells' natural orbitals, out of 1 for each spin, with U = 2.3 eV on Co: Co, majority 1.00 × 4, 0.99 and minority 0.99 × 2, 0.13, 0.11, 0.10.", "The electrons with a U may settle in several states, and this is the lowest that a search found in this cell.", "The band gap is indirect, from Γ to the zone-boundary point k = (1, 0, 0). The least direct gap lies at a point near k = (0, 0.55, 0). Here k is in the reciprocal axes of the conventional cell."]}, "run_times": {"relaxation_and_ground_state": ["The learned potential PET-OMat, first guess at the structure, which DFT may not use (20 atoms): 12 s on 4 vCPUs (Intel Xeon).", "r²SCAN+U+rVV10 single point, 16 runs (spin-polarised): from 7 s (20 atoms, 24 k-points) to 73 s (20 atoms, 75 k-points) on 16 vCPUs, summing to 5.8 min.", "r²SCAN+U+rVV10 single point, 3 runs (20 atoms, light settings): from 25 s (24 k-points) to 40 s (12 k-points, spin-polarised) on 4 vCPUs (Intel Xeon), summing to 94 s.", "r²SCAN+U+rVV10 search for the lowest filling of the orbitals, 2 runs (20 atoms, 9 k-points, spin-polarised, light settings): 1.8 to 3.6 min each on 4 vCPUs (Intel Xeon).", "r²SCAN+U+rVV10 relaxation (20 atoms, 18 k-points, spin-polarised, 7 steps): 41 s on 16 vCPUs (Intel Xeon).", "r²SCAN+U+rVV10 single point with band energies, 2 runs (20 atoms, 75 k-points, spin-polarised): 47 s (bands at 18 k-points) and 49 s (bands at 35 k-points) on 16 vCPUs (Intel Xeon).", "Together these used 2.6 vCPU-hours."]}}